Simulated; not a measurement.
{"formula": "BaAg2GeS4", "space_group": "I222", "property": "electronic permittivity and Born charges", "method": {"name": "HSE06 perturbation theory, with the ions held, on the structure from r²SCAN", "program": "dft", "known_error": "In our tests of HSE06 on 19 crystals without moments, the electronic permittivity was typically 2% from the measured one, and at worst 35% too low."}, "notes": ["The indices and the reflectance, at normal incidence, hold well below the gap and above the vibrations, and the polarisability is by Clausius and Mossotti's relation. A single permittivity is a mean over directions, and the single index and the reflectance follow from the mean electronic permittivity. The principal indices are listed lowest first, and the birefringence is their spread.", "Tensors have x along a and y in the plane of a and b, and a Born tensor is that of the atom at its site's listed position, with a row for each direction of the field.", "The structure's stability wasn't tested in HSE06.", "The remaining notes are on the crystal's structure and ground state.", "r²SCAN puts Cu's and Ag's filled d levels too high, so such a compound's gap is typically 0.6 to 1.1 eV too narrow, and can close."], "caution": "Some of these results are doubtful; see the notes after them.", "values": {"electronic_permittivity": 5.52, "refractive_index": 2.35, "principal_refractive_indices": [2.258, 2.363, 2.425], "birefringence": 0.167, "reflectance_below_the_gap": 0.162, "electronic_polarisability_Å3_per_formula_unit": 27.4, "electronic_permittivity_tensor": [[5.88, 0, 0], [0, 5.58, 0], [0, 0, 5.1]], "born_charges_e": [{"site": "Ag", "mean": 1.05, "tensor": [[1.22, 0.08, 0], [0.22, 1.28, 0], [0, 0, 0.65]]}, {"site": "Ba", "mean": 2.82, "tensor": [[2.44, 0, 0], [0, 2.96, 0], [0, 0, 3.06]]}, {"site": "Ge", "mean": 2.84, "tensor": [[3.02, 0, 0], [0, 2.46, 0], [0, 0, 3.03]]}, {"site": "S", "mean": -1.94, "tensor": [[-1.97, 0.49, -0.1], [0.35, -1.99, 0.3], [-0.05, 0.35, -1.85]]}]}, "structure": {"cell": {"a": 6.743, "b": 7.038, "c": 8.059}, "sites": [["Ag", "4i", 0, 0, 0.3063], ["Ba", "2b", 0.5, 0, 0], ["Ge", "2d", 0, 0.5, 0], ["S", "8k", 0.1896, 0.315, 0.1577]], "relaxed_in": "r²SCAN", "starting_structure": "a calculated one from the Open Quantum Materials Database"}, "ground_state": {"method": "r²SCAN", "program": "dft", "energy_above_hull_meV_per_atom": 0, "magnetic_order": "none"}, "notes_on_the_results": {"notes": ["Those differ slightly, which adds to the error of any difference between the runs, and can by itself fail a check.", "The field's k-mesh was a little too coarse. So HSE06's response is corrected by two thirds of the change that r²SCAN shows from that mesh to a converged one, since HSE06's electronic permittivity changed by about that share in our tests. Uncorrected, the mean electronic permittivity is 5.45.", "Where the gap without exact exchange is narrow or closed, as it is here, HSE06's electronic permittivity can be far off."]}, "run_times": {"this_property": ["HSE06 single point (8 atoms, 45 k-points): 18 s on 16 vCPUs (Intel Xeon).", "HSE06 DFPT permittivity and Born charges with their ground state (8 atoms, 45 k-points): 9.8 min on 16 vCPUs (Intel Xeon).", "r²SCAN DFPT permittivity and Born charges with their ground state (8 atoms, 45 k-points): 2.4 min on 4 vCPUs (Intel Xeon).", "r²SCAN DFPT permittivity and Born charges with their ground state (8 atoms, 5×5×5 k-mesh, further k-points of its own for the field's response): 28 s on 16 vCPUs (AMD EPYC).", "Together these used 3.0 vCPU-hours."]}}